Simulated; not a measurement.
{"formula": "CaCrFeP2", "space_group": "I-4m2", "property": "electric field gradients and quadrupole couplings", "method": {"name": "r²SCAN", "program": "dft", "known_error": "In our tests on 74 crystals, none a known magnet or with a U, 83 quadrupole couplings lay typically 10% from the measured ones, but small ones can be far off, and in four salts with nearly degenerate d orbitals Fe's Mössbauer splittings were mostly 1.6 to 3 times too large."}, "notes": ["The gradients are for atoms at rest. Vzz is the tensor's principal value of largest size. A coupling is the size of eQVzz/h, for the isotope's tabulated quadrupole moment Q (Stone, IAEA, INDC(NDS)-0833, 2021).", "The gradients are those of the magnetic state, whose order, uneven filling of the orbitals or slight distortion can give a site a gradient or an asymmetry that the structure's symmetry forbids. Where it makes a site's atoms differ, the largest is given. An NQR line leaves out the hyperfine field of that order, which would split it.", "The remaining notes are on the crystal's structure and ground state.", "r²SCAN puts the magnetic metals Cr, Fe and Co too low in energy beside many of their compounds, so one that has been made can seem unstable, most of all where that element is among its competing phases.", "r²SCAN can give a metal moments that are too large, or that the real one lacks, and can choose the wrong order."], "caution": "Some of these results are doubtful; see the notes after them.", "structure": {"cell": {"a": 3.928, "c": 10.682}, "sites": [["Ca", "2a", 0, 0, 0], ["Cr", "2c", 0, 0.5, 0.25], ["Fe", "2d", 0, 0.5, 0.75], ["P", "4e", 0, 0, 0.3647]], "relaxed_in": "r²SCAN", "starting_structure": "a calculated one from the Alexandria database"}, "values": {"sites": {"Ca": {"Vzz_1e21_V_per_m2": -1.19, "asymmetry": 0.0, "Vzz_axis": "along c", "isotope": "43Ca", "quadrupole_coupling_size_MHz": 1.17, "highest_NQR_line_MHz": 0.251}, "Cr": {"Vzz_1e21_V_per_m2": 2.92, "asymmetry": 0.0, "isotope": "53Cr", "quadrupole_coupling_size_MHz": 10.6, "highest_NQR_line_MHz": 5.29}, "Fe": {"Vzz_1e21_V_per_m2": 4.75, "asymmetry": 0.0}, "P": {"Vzz_1e21_V_per_m2": 4.45, "asymmetry": 0.55}}}, "ground_state": {"method": "r²SCAN", "program": "dft", "energy_above_hull_meV_per_atom": 74, "magnetic_order": "antiferromagnetic"}, "notes_on_the_results": {"notes": ["At Cr, Fe and P, a coarser mesh of k-points may change the gradient by up to a quarter, or by 0.04 × 10²¹ V/m² where it is small."]}, "run_times": {"this_property": ["r²SCAN single point with electric field gradients, 2 runs (10 atoms, spin-polarised): 34 s (1,152 k-points) and 48 s (2,420 k-points) on 16 vCPUs (AMD EPYC)."]}}